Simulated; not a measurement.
{"formula": "Hf2NiAu3Al2", "space_group": "P3m1", "property": "relaxed structure and formation energy", "method": {"name": "r²SCAN", "program": "our DFT code", "known_error": "On alloys and other crystals with few anions or none in our tests, it missed measured formation enthalpies by 0.05 eV per atom and volumes by 1.5% on average. Its competing phases and elements may have used any of our builds. Put on one zero, their energies agreed within 0.13 meV per atom in nine of ten, but about one magnetic run in fifty ended in another state."}, "notes": ["A learned potential took the relaxation's first steps, and DFT finished it. No distortion of lower symmetry was looked for, except any that an order of spins or orbitals brings, so the crystal may be unstable against one.", "The values with spin–orbit coupling rest on a further run, with no atom moved. All the others leave it out. In our tests on six compounds, our DFT code and VASP differed by 0.01 eV per atom on average in the coupling's effect on the formation energy.", "The hull is built from a list of measured and predicted phases of these elements, in the same method. Most of those were relaxed by a learned potential and then loosely by DFT, which in a few left the potential's cell as it was.", "In our tests the cohesive energies of 22 transition metals missed by 0.4 eV per atom on average, and a compound carries its elements' errors in proportion.", "The states at the Fermi level are averaged over about 0.1 eV.", "A label such as Hf1 counts that element's sites, in the structure's order.", "The formation energy is relative to hcp Hf, ferromagnetic fcc Ni, fcc Au and fcc Al.", "Our list of phases has no other structure of this formula, so none was compared."], "values": {"formation_energy_eV_per_atom": -0.567, "energy_above_hull_meV_per_atom": 60, "cohesive_energy_eV_per_atom": 4.92, "band_gap_eV": 0.0, "states_at_fermi_level_per_eV_per_atom": 0.4, "unenhanced_sommerfeld_coefficient_mJ_per_K2_per_mol_of_atoms": 0.95, "density_g_per_cm3": 12.8, "volume_Å3_per_atom": 17.19, "magnetic_order": "none", "formation_energy_with_spin_orbit_eV_per_atom": -0.603, "band_gap_with_spin_orbit_eV": 0.0, "states_at_fermi_level_with_spin_orbit_per_eV_per_atom": 0.4, "dimensions_of_bonding": 3, "is_polar": true, "nearest_neighbours_Å": {"Ni–Al": 2.53, "Au–Al": 2.63, "Hf–Ni": 2.68, "Hf–Au": 2.71}, "neighbours": {"Hf1": "1 Ni at 2.68 Å, 7 Au (3 at 2.86, 3 at 2.87 and 1 at 3.06 Å) and 6 Al (3 at 3.37 and 3 at 3.42 Å)", "Hf2": "5 Au (1 at 2.71, 3 at 2.82 and 1 at 2.95 Å), 3 Ni at 2.87 Å and 6 Al (3 at 3.06 and 3 at 3.27 Å)", "Ni": "3 Al at 2.53 Å, 4 Hf (1 at 2.68 and 3 at 2.87 Å) and 4 Au (1 at 2.71 and 3 at 2.82 Å)", "Au1": "3 Al at 2.63 Å, 1 Ni at 2.71 Å, 4 Hf (3 at 2.82 and 1 at 3.06 Å) and 3 Au at 3.00 Å", "Au2": "3 Al at 2.68 Å, 4 Hf (1 at 2.71 and 3 at 2.86 Å), 1 Au at 2.78 Å and 3 Ni at 2.82 Å", "Au3": "3 Al at 2.65 Å, 4 Au (1 at 2.78 and 3 at 3.00 Å) and 4 Hf (3 at 2.87 and 1 at 2.95 Å)", "Al1": "3 Ni at 2.53 Å, 3 Au at 2.68 Å and 6 Hf (3 at 3.06 and 3 at 3.42 Å)", "Al2": "6 Au (3 at 2.63 and 3 at 2.65 Å) and 6 Hf (3 at 3.27 and 3 at 3.37 Å)"}, "shortest_distances_of_other_pairs_Å": {"Al–Al": 3.86}, "lowest_mixture_of_other_formulas": [{"formula": "HfAu2", "space_group": "I4/mmm", "share_of_atoms": 0.375, "formation_energy_eV_per_atom": -0.596, "structure_is_from": "the Materials Project"}, {"formula": "HfAuAl", "space_group": "P-62m", "share_of_atoms": 0.375, "formation_energy_eV_per_atom": -0.626, "structure_is_from": "our own calculations"}, {"formula": "NiAl", "space_group": "Pm-3m", "share_of_atoms": 0.25, "formation_energy_eV_per_atom": -0.676, "structure_is_from": "the Materials Project"}], "energy_above_that_mixture_meV_per_atom": 60}, "structure": {"cell": {"a": 4.336, "c": 8.445}, "sites": [["Hf", "1a", 0, 0, 0], ["Hf", "1b", "1/3", "2/3", 0.4839], ["Ni", "1a", 0, 0, 0.3171], ["Au", "1a", 0, 0, 0.6382], ["Au", "1b", "1/3", "2/3", 0.1633], ["Au", "1b", "1/3", "2/3", 0.8337], ["Al", "1c", "2/3", "1/3", 0.2751], ["Al", "1c", "2/3", "1/3", 0.7321]], "relaxed_in": "r²SCAN", "before_relaxation": {"source": "a calculated one from the Open Quantum Materials Database", "space_group": "P3m1", "cell": {"a": 4.364, "c": 8.498}, "sites": [["Hf", "1a", 0, 0, 0], ["Hf", "1b", "1/3", "2/3", 0.4848], ["Ni", "1a", 0, 0, 0.3174], ["Au", "1a", 0, 0, 0.6364], ["Au", "1b", "1/3", "2/3", 0.1641], ["Au", "1b", "1/3", "2/3", 0.8346], ["Al", "1c", "2/3", "1/3", 0.2723], ["Al", "1c", "2/3", "1/3", 0.7414]]}}, "notes_on_the_results": {"notes": ["No lower state came from starting with parallel or opposed spins."]}, "run_times": {"relaxation_and_ground_state": ["The learned potential PET-OMat, first guess at the structure, which DFT may not use (8 atoms): 12 s on 4 vCPUs (AMD EPYC).", "Our DFT code, r²SCAN single point, 6 runs (8 atoms): from 12 s (288 k-points, light settings) to 28 s (882 k-points) on 4 vCPUs (AMD EPYC), summing to 1.8 min.", "Our DFT code, r²SCAN single point, 3 runs (16 atoms, 144 k-points, spin-polarised, light settings): 21 to 23 s each on 16 vCPUs (AMD EPYC), summing to 66 s.", "Our DFT code, r²SCAN relaxation (8 atoms, 375 k-points, 6 steps): 15 s on 16 vCPUs (AMD EPYC).", "Our DFT code, r²SCAN single point with band energies (8 atoms, 405 k-points, bands at 208 k-points): 16 s on 16 vCPUs (AMD EPYC).", "Our DFT code, r²SCAN single point with density of states (8 atoms, 196 k-points, 1,568-point k-mesh for the density of states): 21 s on 4 vCPUs (AMD EPYC).", "Our DFT code, r²SCAN+SOC single point with density of states (8 atoms, 196 k-points, 1,568-point k-mesh for the density of states): 18 s on 16 vCPUs (AMD EPYC).", "Together these used 40 vCPU-minutes."]}}